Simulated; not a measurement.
{"formula": "CsBiSiS4", "space_group": "P2_1/c", "property": "orbital make-up of the electronic states", "method": {"name": "r²SCAN+rVV10, with Löwdin's projections of the states", "program": "our DFT code", "known_error": "In our tests on 61 crystals, our DFT code and VASP agreed within 0.05 eV on a centre and 1 point on a share nine times in ten, but another choice of orbitals often changes a share by 10 to 60% of itself, and typically moves a centre by 0.1 eV, or by 0.3 for an early metal's d and 0.7 for a metal's p."}, "notes": ["Our DFT code projects the states on free atoms' orbitals, made orthogonal by Löwdin's method, and our own script averages over energy, so counts and shares are approximate.", "A shell's centre is the mean energy of the middle 80% of its filled states, over all its element's atoms, and its marks are the means around their 10% and 90% points. Its count includes its share of the bonds, so a formally empty shell has one too.", "Energies are from the valence-band top, and states are counted down to −17 eV. A shell may have gaps between its marks, so its centre is a mean and needn't be a level. Weight in a distant band can pull a mark far out, and the centre too.", "The shares of the highest filled and the lowest empty state are means over any states that are degenerate with them. Those within 0.3 eV can differ, since a flatter band nearby can outweigh that state.", "The rest of the states lies in shells that aren't named, such as most elements' outer s, or in no orbital, as between the atoms. Most metals' empty p shells aren't projected on, so their neighbours' counts and shares take in part of that weight.", "The empty d shell of Cs isn't projected on, so the other atoms' shares take in part of that weight.", "These states are calculated without spin–orbit coupling, which would split Bi 6p and Cs 5p.", "The remaining notes are on the crystal's structure and ground state.", "Without spin–orbit coupling, the gap in r²SCAN+rVV10 of a compound of Pb, Bi or Po can be far wider than the real one, as it is in PbTe and Bi₂Te₃.", "With spin–orbit coupling a gap in r²SCAN+rVV10 is usually too narrow, so it needn't be nearer the real one than the gap without."], "structure": {"cell": {"a": 9.348, "b": 6.856, "c": 12.892, "beta": 109.01}, "sites": [["Cs", "4e", 0.0676, 0.2492, 0.3917], ["Bi", "4e", 0.448, 0.6606, 0.6307], ["Si", "4e", 0.3244, 0.7492, 0.3482], ["S", "4e", 0.1888, 0.7436, 0.4506], ["S", "4e", 0.2844, 0.5172, 0.2341], ["S", "4e", 0.2929, 0.4887, 0.756], ["S", "4e", 0.4406, 0.2169, 0.0533]], "relaxed_in": "r²SCAN+rVV10", "starting_structure": "a measured one from the Crystallography Open Database"}, "values": {"filled_shells": {"Cs 5p": {"electrons_per_atom": 6.0, "centre_eV": -7.37, "lower_mark_eV": -7.5, "upper_mark_eV": -7.0}, "Bi 6s": {"electrons_per_atom": 2.0, "centre_eV": -9.41, "lower_mark_eV": -13.0, "upper_mark_eV": -2.7}, "Bi 6p": {"electrons_per_atom": 2.1, "centre_eV": null, "lower_mark_eV": null, "upper_mark_eV": -1.5}, "Si 3p": {"electrons_per_atom": 2.2, "centre_eV": null, "lower_mark_eV": null, "upper_mark_eV": -2.5}, "S 3p": {"electrons_per_atom": 4.7, "centre_eV": -1.83, "lower_mark_eV": -4.9, "upper_mark_eV": -0.3}}, "shares_within_0.3_eV_of_the_valence_band_top_percent": {"S 3p": 91, "Bi 6s": 4, "Bi 6p": 1, "the rest": 3}, "shares_within_0.3_eV_of_the_conduction_band_bottom_percent": {"Bi 6p": 55, "S 3p": 24, "Si 3p": 5, "Bi 6s": 1, "the rest": 15}, "shares_of_the_highest_filled_state_percent": {"S 3p": 89, "Bi 6s": 6, "Bi 6p": 1, "the rest": 2}, "shares_of_the_lowest_empty_state_percent": {"Bi 6p": 47, "S 3p": 23, "Si 3p": 4, "the rest": 26}}, "ground_state": {"method": "r²SCAN+rVV10", "program": "our DFT code", "energy_above_hull_meV_per_atom": 0, "magnetic_order": "none"}, "notes_on_the_results": {"notes": ["Part of Bi 6p lies far down, among the s bands, which pull its lower mark down to −10.9 eV, and can pull its centre too, which comes out at −3.58 eV, so neither is given as a value.", "Part of Si 3p lies far down, among the s bands, which pull its lower mark down to −12.3 eV, and can pull its centre too, which comes out at −6.62 eV, so neither is given as a value.", "The highest energy at which Cs 5p holds most of the states is −7.18 eV, and the next band begins 1.05 eV above that."]}, "run_times": {"this_property": ["Our DFT code, r²SCAN+rVV10 single point with density of states (28 atoms, 36 k-points, 280-point k-mesh for the density of states): 90 s on 16 vCPUs (AMD EPYC)."]}}